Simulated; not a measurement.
{"series": "HF splitting across In–O in amorphous films", "what_changes": "the film", "about": "These values are gathered from the members' own records, and the series may have further members that aren't given here. A pair of members is compared in the methods that have both. The methods disagree on it if two put it in opposite orders, each by more than any stated margin, and it's otherwise too close to tell if one is within that margin. Signs are counted likewise. A percentage is null where the mean size is within the margin. Agreement between methods doesn't show that they're right.", "quantities": [{"quantity": "the lowest energy of reaction, in eV", "methods_and_checks": ["Plane-wave PAW DFT in VASP 6.6.1, at Γ, in periodic amorphous cells with no surface, which a learned potential quenched or annealed and DFT relaxed. The learned potential PET-MAD searched the bonds, and r²SCAN+rVV10 repeated a few. The other methods are single points at its structures. A molecule H–Y splits across a bond M–X, to give M–Y and X–H. It reacts, with no second one to help it, and energies have no zero-point term. A top is a path's highest saddle, and its barrier counts from the lowest minimum found before it, inside the film. A lowest value is among the few bonds that DFT repeated, and a typical one is a mean over about three near the potential's median. Energies over the free gas include the strain of making room in a cell of fixed volume, which a surface would spare, and which can outweigh the bonds' own energies in a dense film or for a large molecule. At a metal, Y usually ends among several cations, of which M is only one and needn't be the nearest, so a film's different bonds can give much the same products. In a silicate X may have no second Si, so that the reaction there cuts no bridge between two Si. These reactions missed our thin check against measurements: the lowest energies of reaction were about 1.1 eV (530%) too low, the measured ones lay between our lowest and typical ones, and one of three orders was wrong. In small molecules all four functionals put such tops about 0.2 eV (15%) under CCSD(T)'s, so their agreement doesn't bound the error. A typical value is also unsure by about 0.2 eV (11 to 27%), from the choice of bonds. In films with a metal, a harder search moved values by up to 0.4 eV (about half their size), and a large molecule's typical ones by far more."], "members": [{"member": "amorphous InGaZnO₄", "note": "M and X stay bonded.", "r²SCAN+rVV10": -1.34, "r²SCAN": -1.11, "rev-vdW-DF2": -1.0, "PBE0-D3(BJ)": -1.07}, {"member": "amorphous In₂O₃", "note": "M and X stay bonded.", "r²SCAN+rVV10": -1.45, "r²SCAN": -1.23, "rev-vdW-DF2": -1.06, "PBE0-D3(BJ)": -1.24}], "agreement": {"margin": 0.1, "all methods": {"on_each_member's_sign": {"agree": 2, "disagree": 0}, "on_each_pair's_order": {"agree": 0, "disagree": 0, "too_close_to_tell": 1}}, "r²SCAN against r²SCAN+rVV10": {"on_each_member's_sign": {"agree": 2, "disagree": 0}, "on_each_pair's_order": {"agree": 1, "disagree": 0}, "mean_difference": 0.225, "mean_absolute_difference_as_percent_of_the_mean_size": 16.1, "mean_absolute_difference_in_changes_between_members_as_percent_of_their_mean_size": 9.1}, "rev-vdW-DF2 against r²SCAN+rVV10": {"on_each_member's_sign": {"agree": 2, "disagree": 0}, "on_each_pair's_order": {"agree": 0, "disagree": 0, "too_close_to_tell": 1}, "mean_difference": 0.365, "mean_absolute_difference_as_percent_of_the_mean_size": 26.2, "mean_absolute_difference_in_changes_between_members_as_percent_of_their_mean_size": 45.5}, "PBE0-D3(BJ) against r²SCAN+rVV10": {"on_each_member's_sign": {"agree": 2, "disagree": 0}, "on_each_pair's_order": {"agree": 1, "disagree": 0}, "mean_difference": 0.24, "mean_absolute_difference_as_percent_of_the_mean_size": 17.2, "mean_absolute_difference_in_changes_between_members_as_percent_of_their_mean_size": 54.5}}}, {"quantity": "a typical energy of reaction, in eV", "methods_and_checks": ["Plane-wave PAW DFT in VASP 6.6.1, at Γ, in periodic amorphous cells with no surface, which a learned potential quenched or annealed and DFT relaxed. The learned potential PET-MAD searched the bonds, and r²SCAN+rVV10 repeated a few. The other methods are single points at its structures. A molecule H–Y splits across a bond M–X, to give M–Y and X–H. It reacts, with no second one to help it, and energies have no zero-point term. A top is a path's highest saddle, and its barrier counts from the lowest minimum found before it, inside the film. A lowest value is among the few bonds that DFT repeated, and a typical one is a mean over about three near the potential's median. Energies over the free gas include the strain of making room in a cell of fixed volume, which a surface would spare, and which can outweigh the bonds' own energies in a dense film or for a large molecule. At a metal, Y usually ends among several cations, of which M is only one and needn't be the nearest, so a film's different bonds can give much the same products. In a silicate X may have no second Si, so that the reaction there cuts no bridge between two Si. These reactions missed our thin check against measurements: the lowest energies of reaction were about 1.1 eV (530%) too low, the measured ones lay between our lowest and typical ones, and one of three orders was wrong. In small molecules all four functionals put such tops about 0.2 eV (15%) under CCSD(T)'s, so their agreement doesn't bound the error. A typical value is also unsure by about 0.2 eV (11 to 27%), from the choice of bonds. In films with a metal, a harder search moved values by up to 0.4 eV (about half their size), and a large molecule's typical ones by far more."], "members": [{"member": "amorphous InGaZnO₄", "note": "It's over 3 bonds. M and X stay bonded at 2 of them.", "r²SCAN+rVV10": -0.19, "r²SCAN": 0.03, "PBE0-D3(BJ)": 0.09}, {"member": "amorphous In₂O₃", "note": "It's over 3 bonds. M and X stay bonded at 1 of them.", "r²SCAN": 0.05, "rev-vdW-DF2": 0.27, "PBE0-D3(BJ)": -0.04}]}]}